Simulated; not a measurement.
{"material": "amorphous Zr₉₃Hf₇ oxide", "nominal_atomic_percent": {"Hf": 2.33, "O": 66.67, "Zr": 31.0}, "how_its_cells_were_made": "The learned potential PET-MAD-S 1.6 cooled 6 melts of about 100 atoms (starting temperature 3700 to 4400 K) at 81 to 97 K/ps, with its pressure corrected to DFT's, to 45% of their starting temperature, and then to 300 K in a few ps. VASP, in r²SCAN+rVV10 without spin, then relaxed each glass's atoms and volume at 0 K. Springs kept the hot anions from pairing. So fast a quench leaves more disorder than a real glass has, and the composition may really crystallise or unmix.", "cell": "Number 4 of 6. One cell's values scatter about the glass's.", "atoms_in_the_cell": {"Hf": 2, "O": 66, "Zr": 31}, "structure": {"method": "A learned potential's quench, last relaxed in r²SCAN+rVV10 by our DFT code.", "cubic_cell_side_angstrom": 10.672, "positions_angstrom": {"Hf": [[4.38, 8.35, 2.55], [7.68, 6.35, 7.73]], "O": [[2.98, 10.13, 6.23], [0.48, 8.43, 5.85], [10.57, 2.56, 0.06], [6.4, 9.95, 10.17], [8.18, 7.12, 5.63], [7.38, 10.39, 8.01], [4.04, 1.69, 7.38], [7.12, 2.33, 0.39], [4.47, 9.48, 8.3], [2.18, 8.57, 2.67], [3.46, 3.02, 1.11], [1.03, 0.64, 5.32], [8.97, 0.75, 9.58], [4.77, 6.67, 9.12], [0.14, 9.98, 3.41], [9.08, 3.46, 8.57], [1.03, 6.18, 3.58], [9.18, 5.14, 4.26], [4.86, 5.1, 4.69], [8.97, 8.26, 7.88], [6.47, 10.12, 2.68], [8.98, 3.77, 2.02], [6.59, 2.23, 7.59], [2.53, 1.0, 3.09], [1.35, 10.26, 8.29], [4.19, 9.76, 4.08], [6.68, 4.99, 6.59], [7.29, 7.43, 9.61], [6.25, 7.81, 6.97], [8.31, 9.51, 4.43], [0.25, 1.84, 7.97], [0.4, 7.15, 0.99], [7.65, 6.31, 2.49], [5.95, 10.3, 5.98], [3.71, 6.41, 2.9], [7.71, 1.36, 4.21], [1.24, 10.61, 0.88], [9.29, 0.0, 6.53], [5.53, 4.72, 1.34], [5.23, 1.74, 2.4], [1.38, 4.33, 8.74], [2.89, 5.29, 10.61], [10.35, 2.12, 3.53], [8.95, 5.56, 0.28], [6.9, 4.64, 9.74], [3.53, 5.05, 6.7], [1.72, 2.91, 6.09], [5.97, 7.71, 3.98], [1.9, 7.29, 8.34], [9.56, 5.75, 7.22], [2.23, 1.66, 9.96], [6.75, 3.99, 3.68], [4.44, 3.92, 8.71], [3.12, 7.68, 5.29], [5.97, 7.84, 1.23], [4.88, 2.42, 4.91], [8.66, 9.29, 1.16], [9.67, 7.65, 3.12], [0.91, 4.64, 1.51], [1.0, 5.4, 5.96], [9.34, 2.75, 5.96], [4.38, 10.07, 1.12], [4.91, 1.39, 10.19], [10.39, 9.21, 9.91], [2.77, 3.93, 3.66], [3.43, 7.8, 0.61]], "Zr": [[4.52, 8.8, 6.23], [8.34, 9.32, 9.63], [6.94, 6.09, 0.54], [7.72, 8.41, 2.8], [3.08, 0.92, 1.1], [5.3, 3.45, 10.41], [6.28, 0.56, 1.02], [9.88, 5.69, 2.18], [2.77, 5.72, 4.82], [0.49, 8.53, 7.96], [7.76, 9.15, 6.33], [5.7, 0.69, 4.22], [2.08, 1.14, 7.11], [8.59, 3.22, 3.92], [1.96, 9.55, 4.48], [10.27, 6.66, 5.18], [2.2, 6.39, 1.56], [8.61, 1.64, 7.66], [0.13, 9.01, 1.61], [5.49, 0.59, 8.34], [6.76, 5.87, 4.56], [1.7, 3.59, 10.63], [0.35, 0.69, 9.81], [0.06, 3.94, 7.21], [4.73, 3.71, 3.04], [4.89, 8.37, 10.06], [3.08, 5.68, 8.59], [1.55, 2.37, 4.13], [8.75, 3.49, 10.6], [9.66, 0.42, 4.61], [5.04, 3.61, 6.68]]}}, "density": {"method": "The volume that VASP's r²SCAN+rVV10 gave after the learned potential's quench.", "known_error": "It was 4% from the measured density (root mean square) in 45 oxide glasses and dense films.", "g_per_cm3": 5.79}, "thermal_conductivity": {"method": "Calculated by the harmonic theory of Allen and Feldman, in r²SCAN+rVV10 without spin, by our plane-wave PAW DFT code. That relaxed the cell's atoms again at its volume, to 0.003 eV/Å, and found its force constants by perturbation theory, at 500 eV and Γ. They were interpolated to 4×4×4 wavevectors, with the long-ranged forces of the Born charges. A mode's diffusivity sums its couplings to the others by the heat flux, and we gave that sum's delta function a Gaussian's standard deviation of 1.2 meV, which is four spacings of the lower half of the modes. The modes have Bose–Einstein statistics, and the structure is frozen at every temperature. Anharmonicity, the long free paths of sound waves, any electrons' heat and a film's interfaces are left out.", "known_error": "It usually reads low, and it failed its check on films. For about 55 bulk oxide glasses at room temperature, it gave a median 0.8 of the measured value, and 0.65 to 1.1 for eight in ten. About a quarter of those were measured as diffusivities, which we multiplied by our own heat capacities. For 19 oxide and nitride films the median was 0.8 too, but that range was 0.5 to 1.6, and it predicted the changes between one laboratory's films no better than assuming none. In–Zn and In–Ga–Zn oxides read 0.45 to 0.75, and no oxide of Hf or Zr could be checked. Other temperatures are nearly unchecked, and the cold values can be much lower still, as Si₃N₄'s was at 100 K.", "at_300_k_w_per_m_k": 1.04, "along_x_y_and_z_at_300_k_w_per_m_k": [1.06, 1.04, 1.01], "by_temperature_w_per_m_k": {"100 K": 0.487, "150 K": 0.704, "200 K": 0.858, "250 K": 0.964, "300 K": 1.04, "400 K": 1.13, "500 K": 1.18, "600 K": 1.21}}, "dielectric_response": {"method": "Perturbation theory in r²SCAN+rVV10 by our DFT code, on a shifted 2×2×2 mesh, with the ions' part from the harmonic modes at Γ. One soft mode can dominate that part in a cell.", "known_error": "These weren't themselves checked against measurements. In 356 oxide cells both constants were a median 2% above those of a method in VASP, whose static constant erred by about 25% against measured oxides. That one was 1.6 to 1.8 times too high for five of nine films with much La or Zr, and only 0.4 to 0.6 of the four highest measured constants, those of Nb₂O₅, SrTa₂O₆, LaLuO₃ and a bismuth borate.", "electronic_dielectric_constant": 4.78, "static_dielectric_constant": 23.6, "mean_born_charges_e": {"Hf": 5.16, "O": -2.59, "Zr": 5.19}}, "run_times": ["r²SCAN+rVV10 relaxation, perturbation theory with a field and Allen–Feldman sums in our DFT code (99 atoms): 570 s on 16 vCPUs (AMD EPYC)."]}